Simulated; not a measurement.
{"material": "amorphous SiO₂/largely crystalline HfO₂ with an oxide layer of 50% In and 50% Nb", "family": "dipole layers between amorphous silica and largely crystalline hafnia", "design": {"dopant": "Nb", "codopant": "In", "share": 50}, "added_cations_1e14_per_cm2": {"In": 3.63, "Nb": 3.63}, "method": "Learned potentials made this structure. NEP89 quenched the two films, and PET-MAD relaxed them, and then, with every mass set to 25 u, melted the middle of the stack at 5000 K, held it at 3200 K for 4.5 ps, cooled it to 1400 K in 9 ps and then to 100 K, and relaxed it. r²SCAN at 500 eV (PAW, Γ point, dipole correction) then relaxed it for up to 12 steps, towards 0.12 eV/Å. Atoms tagged 0 stayed where the potentials put them, and those tagged 2 moved as one body. The undoped stacks' and crystalline oxides' values were calculated beforehand in the DFT code, with the same PAW files. A threshold shift is the vacuum step of a blank, which is the same stack with a layer of HfO₂, less this stack's.", "check_against_measurements": "This method missed its check: for six elements, differences between mean shifts were 0.32 V off, where 0.25 was allowed and predicting no change gives 0.44. That supports a large change's direction, and not its size. The other quantities are unchecked. No measured shift was compared for In. No measured shift was compared for Nb.", "limits": "There is no silicon channel, gate metal or fixed charge, and the layer was put at the interface by hand. The potentials have no explicit long-range electrostatics. PET-MAD's energies favour large dipoles more than r²SCAN's do, so it probably exaggerates differences between layers. The slab's free faces can set its gap. The melt's height is fixed by an assumed volume for each oxide, which the added thickness mostly repeats.", "note": "This is one small glass. Its step scatters from glass to glass by 0.6 to 1.2 V, depending on the layer, so only the mean of many is a prediction. A state's shares are as the DFT code divides it among the atoms, and another division would give other shares.", "zero_of_the_shifts": "The blank only adds HfO₂ to HfO₂, which should shift nothing, yet its vacuum step lies 0.26 ± 0.05 V from that of the stack with no layer, for an unknown cause. So the zero of these shifts is unsure by about that much, and those from the blank were mostly more negative than the measured ones. This layer's mean shift is negative from the blank and positive from the stack with no layer, so the calculation doesn't show which way it moves a threshold.", "threshold_shift_of_all_cells_V": {"mean": -0.036, "standard_error": 0.068, "cells": 126, "mean_from_the_stack_with_no_layer": 0.229}, "r2SCAN": {"vacuum_step_hafnia_less_silica_eV": -2.027, "slab_gap_eV": 3.27, "highest_filled_state_shares": {"O": 0.96, "Si": 0.01, "Hf": 0.02, "Nb": 0.01, "In": 0.0}, "lowest_empty_state_shares": {"O": 0.45, "Si": 0.01, "Hf": 0.08, "Nb": 0.22, "In": 0.24}, "threshold_shift_V": 0.527, "largest_force_left_eV_per_angstrom": 0.064, "dopants": {"In": {"effective_coordination_number": 4.86, "oxygen_bond_angstrom": 2.148, "share_of_its_oxygens_on_Si": 0.59, "share_of_its_oxygens_on_Hf": 0.35}, "Nb": {"effective_coordination_number": 4.82, "oxygen_bond_angstrom": 1.931, "share_of_its_oxygens_on_Si": 0.29, "share_of_its_oxygens_on_Hf": 0.52}}, "Si_O_Si_bridges": 40, "oxygens_on_one_Si": 16, "O_O_bonds": 0}, "structure_from_the_learned_potentials": {"cell_angstrom": [10.5, 10.5, 29.0], "elements": "O Si O O O O Si O O O Si O O O Si O O Si O Si O Si O O O Si O Si Si O Si Si O O O O Si O O O O O Si O O O O O Si Si Si Si O O O O O O O O Si O O Si Si Si O O Si O Si O O Hf O Hf Hf Hf Hf O Hf O Hf Hf O O Hf O Hf O Hf O Hf O O Hf O O O Hf O Hf O O O O O O O O O O Hf O O O O O O O O O O O Hf Hf Hf O Hf O O Hf O O O O Hf O Hf O Hf O O O O Nb O Nb O O In O O In O In Nb O O O O O In Nb O O O O", "tags": "010100001001101001000101011101000010001111011110110101011011111010010011112211221221121212112222111112212221122121222111122212211112121112222121111111111111111111111111", "positions_angstrom": [[2.121, 7.28, 5.083], [6.367, 8.486, 9.843], [10.264, 1.556, 7.818], [6.046, 0.791, 11.593], [2.691, 8.242, 7.572], [8.355, 8.876, 6.638], [4.831, 10.38, 5.967], [0.05, 10.174, 5.857], [3.754, 10.346, 12.771], [6.27, 8.581, 8.205], [0.687, 0.964, 6.594], [0.995, 9.446, 11.406], [1.73, 2.686, 9.564], [10.127, 7.461, 5.454], [1.111, 7.838, 11.237], [0.096, 8.623, 7.87], [5.405, 4.219, 6.233], [5.386, 5.626, 10.062], [1.073, 3.748, 7.423], [0.381, 2.865, 8.577], [3.674, 9.359, 5.388], [9.518, 2.638, 11.279], [3.021, 3.514, 5.56], [7.712, 9.192, 10.353], [0.8, 4.905, 5.099], [4.402, 6.445, 14.795], [5.168, 7.855, 15.089], [2.753, 1.981, 10.621], [0.868, 6.426, 5.667], [6.098, 4.352, 10.765], [1.425, 3.586, 5.847], [3.498, 0.993, 8.189], [4.831, 1.484, 5.492], [4.603, 10.494, 7.559], [7.489, 8.984, 15.485], [6.742, 6.724, 6.476], [9.913, 8.779, 6.408], [4.023, 2.496, 7.791], [3.372, 0.747, 9.756], [2.21, 4.674, 12.628], [8.008, 0.762, 13.91], [0.538, 4.136, 14.807], [6.857, 8.356, 6.719], [3.877, 5.646, 10.685], [2.375, 7.276, 12.047], [9.784, 3.216, 9.754], [6.297, 6.928, 10.321], [1.055, 6.288, 7.285], [3.195, 5.896, 12.136], [9.807, 7.421, 13.286], [1.317, 7.613, 8.175], [6.053, 9.164, 14.738], [0.813, 2.128, 5.444], [10.217, 7.174, 11.728], [2.126, 0.716, 7.337], [1.823, 1.423, 11.805], [0.012, 3.277, 12.403], [6.137, 9.443, 5.723], [9.8, 0.963, 11.4], [1.384, 7.359, 9.729], [0.685, 0.338, 12.145], [2.226, 2.484, 14.222], [4.386, 6.16, 13.19], [5.452, 5.758, 6.846], [5.083, 9.974, 12.003], [3.242, 7.932, 6.055], [4.287, 6.706, 6.239], [5.05, 9.123, 10.627], [4.372, 2.923, 6.248], [5.309, 5.519, 8.453], [1.279, 3.598, 13.421], [7.942, 2.705, 11.599], [0.104, 6.27, 16.41], [7.782, 0.627, 18.537], [2.437, 3.505, 21.896], [4.187, 4.919, 22.382], [9.198, 5.055, 15.496], [9.62, 8.477, 19.904], [4.186, 10.166, 22.395], [5.941, 6.031, 22.102], [5.767, 8.865, 19.728], [9.436, 3.502, 21.9], [0.686, 4.917, 22.382], [2.489, 8.455, 19.654], [5.022, 5.143, 15.457], [2.436, 0.779, 22.099], [9.238, 3.534, 19.588], [4.186, 8.793, 23.867], [8.336, 7.784, 16.966], [7.683, 3.544, 23.855], [9.469, 10.365, 15.08], [5.79, 0.044, 18.408], [9.438, 2.251, 23.484], [2.436, 8.753, 21.912], [4.183, 3.547, 23.853], [0.688, 10.165, 22.395], [7.715, 9.878, 20.286], [1.963, 1.803, 19.137], [4.057, 10.11, 20.231], [0.577, 5.958, 18.354], [2.356, 9.428, 15.478], [7.689, 4.917, 22.385], [0.686, 6.351, 23.913], [7.671, 4.761, 20.258], [4.187, 1.108, 23.912], [5.934, 3.507, 21.898], [5.934, 8.754, 21.912], [0.674, 9.836, 20.22], [0.687, 4.482, 20.083], [0.687, 1.107, 23.914], [0.69, 3.546, 23.853], [8.089, 0.858, 16.524], [2.437, 7.498, 23.491], [5.742, 4.794, 18.194], [7.692, 6.351, 23.915], [9.436, 0.774, 22.104], [5.939, 0.78, 22.101], [4.186, 4.744, 20.32], [0.312, 1.091, 16.487], [4.437, 2.554, 19.262], [7.014, 8.175, 18.38], [9.438, 6.029, 22.098], [9.435, 8.751, 21.91], [4.187, 6.352, 23.911], [2.584, 3.582, 19.75], [7.685, 10.165, 22.397], [5.937, 2.255, 23.482], [1.852, 7.474, 17.797], [0.608, 0.46, 18.389], [9.832, 4.215, 17.832], [10.083, 8.772, 16.11], [2.438, 2.256, 23.481], [0.834, 7.268, 20.071], [2.436, 6.031, 22.097], [9.321, 6.928, 18.664], [4.258, 7.605, 19.566], [3.911, 0.814, 18.415], [7.687, 1.106, 23.917], [9.438, 7.497, 23.491], [0.687, 8.792, 23.867], [5.939, 7.5, 23.493], [2.415, 9.946, 18.206], [7.682, 8.791, 23.869], [2.356, 4.276, 17.768], [5.898, 2.769, 13.613], [1.499, 7.845, 15.784], [7.276, 2.486, 19.248], [5.971, 2.748, 11.791], [6.162, 9.207, 13.058], [8.202, 3.311, 15.19], [4.383, 3.868, 16.817], [8.994, 6.171, 13.877], [9.618, 1.63, 19.199], [1.403, 2.863, 16.265], [9.384, 9.72, 18.321], [8.022, 10.167, 12.078], [6.984, 1.959, 15.215], [0.716, 7.542, 14.082], [4.056, 2.702, 11.275], [2.883, 6.62, 15.348], [5.869, 2.432, 16.577], [5.395, 0.11, 15.151], [3.317, 0.62, 14.655], [5.956, 3.919, 19.7], [3.291, 1.806, 16.619], [9.125, 8.905, 13.39], [7.794, 6.06, 16.394], [0.428, 0.326, 13.726]]}, "structure_after_r2SCAN": {"cell_angstrom": [10.5, 10.5, 29.0], "elements": "O Si O O O O Si O O O Si O O O Si O O Si O Si O Si O O O Si O Si Si O Si Si O O O O Si O O O O O Si O O O O O Si Si Si Si O O O O O O O O Si O O Si Si Si O O Si O Si O O Hf O Hf Hf Hf Hf O Hf O Hf Hf O O Hf O Hf O Hf O Hf O O Hf O O O Hf O Hf O O O O O O O O O O Hf O O O O O O O O O O O Hf Hf Hf O Hf O O Hf O O O O Hf O Hf O Hf O O O O Nb O Nb O O In O O In O In Nb O O O O O In Nb O O O O", "tags": "010100001001101001000101011101000010001111011110110101011011111010010011112211221221121212112222111112212221122121222111122212211112121112222121111111111111111111111111", "positions_angstrom": [[2.121, 7.28, 5.083], [6.353, 8.568, 9.828], [10.264, 1.556, 7.818], [5.956, 0.924, 11.464], [2.691, 8.242, 7.572], [8.355, 8.876, 6.638], [4.831, 10.38, 5.967], [0.05, 10.174, 5.857], [3.671, 10.478, 12.65], [6.27, 8.581, 8.205], [0.687, 0.964, 6.594], [0.908, 9.588, 11.302], [1.699, 2.718, 9.559], [10.127, 7.461, 5.454], [1.032, 7.977, 11.183], [0.096, 8.623, 7.87], [5.405, 4.219, 6.233], [5.342, 5.76, 10.042], [1.073, 3.748, 7.423], [0.381, 2.865, 8.577], [3.674, 9.359, 5.388], [9.446, 2.77, 11.193], [3.021, 3.514, 5.56], [7.674, 9.32, 10.319], [0.8, 4.905, 5.099], [4.298, 6.69, 14.698], [5.033, 8.108, 15.02], [2.725, 2.03, 10.599], [0.868, 6.426, 5.667], [6.028, 4.511, 10.81], [1.425, 3.586, 5.847], [3.498, 0.993, 8.189], [4.831, 1.484, 5.492], [4.603, 10.494, 7.559], [7.352, 9.25, 15.392], [6.742, 6.724, 6.476], [9.913, 8.779, 6.408], [4.023, 2.496, 7.791], [3.347, 0.782, 9.761], [2.135, 4.885, 12.523], [7.906, 0.999, 13.816], [0.396, 4.371, 14.661], [6.857, 8.356, 6.719], [3.821, 5.845, 10.616], [2.295, 7.479, 12.032], [9.74, 3.302, 9.671], [6.292, 7.02, 10.327], [1.055, 6.288, 7.285], [3.13, 6.108, 12.06], [9.665, 7.632, 13.182], [1.317, 7.613, 8.175], [5.917, 9.407, 14.639], [0.813, 2.128, 5.444], [10.119, 7.343, 11.647], [2.126, 0.716, 7.337], [1.782, 1.523, 11.79], [-0.058, 3.45, 12.284], [6.137, 9.443, 5.723], [9.749, 1.108, 11.324], [1.358, 7.387, 9.73], [0.611, 0.465, 12.072], [2.12, 2.723, 14.11], [4.323, 6.393, 13.1], [5.452, 5.758, 6.846], [5.004, 10.105, 11.893], [3.242, 7.932, 6.055], [4.287, 6.706, 6.239], [5.006, 9.2, 10.557], [4.372, 2.923, 6.248], [5.309, 5.519, 8.453], [1.179, 3.828, 13.302], [7.873, 2.808, 11.524], [-0.015, 6.494, 16.277], [7.566, 0.939, 18.394], [2.197, 3.824, 21.737], [3.948, 5.238, 22.223], [9.052, 5.293, 15.384], [9.4, 8.766, 19.758], [3.947, 10.485, 22.236], [5.702, 6.35, 21.942], [5.562, 9.155, 19.575], [9.196, 3.82, 21.741], [0.447, 5.236, 22.223], [2.285, 8.753, 19.513], [4.932, 5.387, 15.347], [2.197, 1.098, 21.94], [9.004, 3.83, 19.434], [3.946, 9.112, 23.708], [8.16, 8.046, 16.857], [7.443, 3.863, 23.696], [9.351, 10.585, 14.981], [5.583, 0.307, 18.254], [9.198, 2.57, 23.325], [2.196, 9.072, 21.753], [3.944, 3.866, 23.694], [0.448, 10.484, 22.236], [7.479, 10.21, 20.139], [1.764, 2.07, 18.988], [3.832, 10.412, 20.084], [0.402, 6.234, 18.225], [2.244, 9.658, 15.362], [7.449, 5.236, 22.226], [0.447, 6.67, 23.754], [7.434, 5.079, 20.101], [3.948, 1.427, 23.753], [5.694, 3.826, 21.739], [5.695, 9.073, 21.753], [0.442, 10.138, 20.075], [0.469, 4.78, 19.937], [0.448, 1.426, 23.755], [0.45, 3.864, 23.694], [7.95, 1.107, 16.409], [2.198, 7.817, 23.332], [5.518, 5.075, 18.039], [7.453, 6.67, 23.756], [9.197, 1.093, 21.945], [5.699, 1.098, 21.942], [3.953, 5.04, 20.16], [0.137, 1.365, 16.355], [4.227, 2.829, 19.135], [6.834, 8.404, 18.298], [9.199, 6.348, 21.938], [9.195, 9.07, 21.751], [3.947, 6.671, 23.752], [2.37, 3.852, 19.593], [7.446, 10.484, 22.238], [5.698, 2.574, 23.323], [1.711, 7.717, 17.681], [0.389, 0.738, 18.256], [9.628, 4.489, 17.688], [9.967, 9.016, 16.043], [2.198, 2.574, 23.322], [0.628, 7.577, 19.938], [2.196, 6.35, 21.938], [9.156, 7.206, 18.523], [4.044, 7.905, 19.463], [3.705, 1.09, 18.269], [7.448, 1.425, 23.758], [9.199, 7.816, 23.332], [0.448, 9.111, 23.708], [5.699, 7.819, 23.334], [2.198, 10.227, 18.058], [7.443, 9.11, 23.71], [2.165, 4.528, 17.626], [5.737, 2.922, 13.539], [1.385, 8.077, 15.668], [7.071, 2.794, 19.114], [5.894, 2.878, 11.725], [6.074, 9.392, 12.979], [8.051, 3.559, 15.063], [4.217, 4.096, 16.648], [8.846, 6.383, 13.757], [9.408, 1.931, 19.051], [1.25, 3.111, 16.128], [9.154, 10.002, 18.188], [7.927, 10.403, 11.986], [6.845, 2.191, 15.114], [0.565, 7.785, 13.991], [3.999, 2.82, 11.206], [2.767, 6.841, 15.23], [5.735, 2.671, 16.488], [5.261, 0.36, 15.024], [3.174, 0.833, 14.484], [5.723, 4.224, 19.554], [3.141, 2.075, 16.485], [8.99, 9.113, 13.296], [7.656, 6.326, 16.256], [0.35, 0.474, 13.653]]}, "run_times": ["melt and quench of 2 cells with the learned potential PET-MAD, 64 runs (168 atoms): 4,223 to 6,777 s each on 4 vCPUs (AMD EPYC).", "r²SCAN relaxation, 127 runs (168 atoms): 143 to 1,041 s each on 16 vCPUs (AMD EPYC, Intel Xeon).", "HSE06 single point, 4 runs (168 atoms): 606 to 761 s each on 16 vCPUs (AMD EPYC, Intel Xeon)."]}